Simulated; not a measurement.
{"formula": "LiBO2", "space_group": "P2_1/c", "property": "relaxed structure and ground state", "method": {"name": "r²SCAN+D3", "program": "dft", "in_general": "The crystal is relaxed with density functional theory in a plane-wave PAW code, using r²SCAN+D3, with spin. That is r²SCAN, a meta-GGA functional, with the D3(BJ) correction for dispersion forces. DFT starts from a learned potential's guess (PET-MAD or PET-OMat) where that lies near the starting structure, and from the starting structure too where the guess goes far. A few collinear magnetic orders are tried wherever a moment survives, and the relaxation keeps the starting symmetry unless such an order lowers it. All this is at 0 K, for perfectly ordered crystals, without zero-point energy, spin–orbit coupling or a Hubbard U. D3 adds an attraction between pairs of atoms, whose strength goes by their elements and their numbers of neighbours. It is used with Becke–Johnson damping and without its three-body term. D4 has one, but its pair terms differ too, since they depend on charges and have other fitted numbers. In the binding between layers, chains or molecules, that difference outweighed the triples in about half of 38 crystals that we compared. For some elements the pairs' strength can change abruptly with the number of neighbours, which put steps of up to 75 meV per atom in the energies of their measured crystals as we scaled the cells. Such steps turned up with Cr, Mn, Fe, Co, Ni, Ge, Mo, Tc, Ru, Pd, In, Sn, W, Re, Tl and Pb, though seldom with some of them."}, "structure": {"cell": {"a": 5.857, "b": 4.345, "c": 6.277, "beta": 116.68}, "sites": [["Li", "4e", 0.0688, 0.211, 0.1593], ["B", "4e", 0.3761, 0.6745, 0.2293], ["O", "4e", 0.1468, 0.7243, 0.6883], ["O", "4e", 0.4155, 0.1456, 0.742]], "relaxed_in": "r²SCAN+D3", "starting_structure": "a measured one from the Crystallography Open Database", "before_relaxation": {"space_group": "P2_1/c", "cell": {"a": 5.838, "b": 4.348, "c": 6.449, "beta": 115.12}, "sites": [["Li", "4e", 0.0678, 0.2131, 0.1563], ["B", "4e", 0.3767, 0.6735, 0.228], ["O", "4e", 0.1452, 0.7259, 0.6831], ["O", "4e", 0.4154, 0.145, 0.7408]]}}, "values": {"volume_Å3_per_atom": 8.92, "density_g_per_cm3": 2.32, "formation_energy_eV_per_atom": -2.569, "band_gap_eV": 6.53, "least_direct_gap_eV": 6.53, "magnetic_order": "none"}, "measured": ["Measured at an unlisted temperature: a = 5.838 Å, b = 4.348 Å, c = 6.449 Å and β = 115.12° (Zachariasen, Acta Crystallographica 17, 749, 1964; COD 2310701). The relaxed volume is 3.7% smaller. In the measured cell, the relaxed fractional coordinates put every atom within 0.04 Å of its measured place."], "notes_on_the_results": {"notes": ["Relaxed LiBO₂: space group P2_1/c, 16 atoms in the primitive cell, 8.92 Å³ per atom, 2.32 g/cm³", "Neighbours: Li has 5 O (4 at 1.92 to 1.97 and 1 at 2.49 Å). B has 3 O (1 at 1.32, 1 at 1.39 and 1 at 1.41 Å). O1 has 1 B at 1.32 Å and 4 Li (3 at 1.92 to 1.97 and 1 at 2.49 Å). O2 has 2 B at 1.39 and 1.41 Å (132° apart) and 1 Li at 1.96 Å. The shortest Li–Li distance is 2.56 Å and Li–B 2.60 Å.", "Formation energy: −2.569 eV per atom, from bcc Li (space group Im-3m), α-rhombohedral B (space group R-3m) and O₂ molecules.", "Magnetism: no moments survive from a start with parallel spins.", "Band gap (r²SCAN+D3): 6.53 eV, direct, at Γ."]}, "run_times": {"this_calculation": ["r²SCAN+D3 single point (16 atoms, 72 k-points, spin-polarised): 11 s on 4 vCPUs (Intel Xeon).", "r²SCAN+D3 single point (16 atoms, 288 k-points): 5 s on 16 vCPUs (AMD EPYC).", "r²SCAN+D3 relaxation (16 atoms, 72 k-points, 8 steps): 5 s on 16 vCPUs (Intel Xeon).", "r²SCAN+D3 single point with band energies (16 atoms, 72 k-points, bands at 136 k-points): 5 s on 16 vCPUs (AMD EPYC).", "r²SCAN+D3 single point with band energies (16 atoms, 72 k-points, bands at 39 k-points): 10 s on 4 vCPUs (Intel Xeon).", "s-dftd3, D3 dispersion energies at several volumes (16 atoms): 1 s on 4 vCPUs (AMD EPYC).", "Together these used 5.5 vCPU-minutes."]}}